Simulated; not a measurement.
{"formula": "TbNi(SO4)(OH)3", "space_group": "Pnma", "property": "band gap", "method": {"name": "HSE06, without phonons or spin–orbit coupling", "program": "our DFT code", "known_error": "In our tests on 44 magnetic insulators of 3d metals, HSE06 missed the measured gap, mostly an edge of absorption, by 0.7 eV on average, and was usually too wide."}, "notes": ["Real 4f levels can lie within the gap, and absorb light below it.", "Excitations within a partly filled d shell can absorb light far below this gap.", "Coordinates of k are in the reciprocal axes of the conventional cell.", "The remaining notes are on the crystal's structure and ground state.", "Tb is calculated as trivalent, with its 4f electrons held in the core, so their moment and levels are left out. Its PAW file is pslibrary's, regenerated with an added f projector that was set by agreement with VASP.", "r²SCAN+U can choose the wrong magnetic order, or give one to a crystal that really has none."], "structure": {"cell": {"a": 6.993, "b": 7.228, "c": 10.315}, "sites": [["Tb", "4c", 0.2403, 0.25, 0.1967], ["Ni", "4a", 0, 0, 0], ["H", "4c", 0.2291, 0.25, 0.925], ["H", "8d", 0.0227, 0.0498, 0.7629], ["S", "4c", 0.1205, 0.25, 0.5541], ["O", "4c", 0.0525, 0.25, 0.4171], ["O", "4c", 0.1264, 0.25, 0.9886], ["O", "4c", 0.4607, 0.25, 0.8535], ["O", "8d", 0.0461, 0.5657, 0.8085], ["O", "8d", 0.237, 0.0815, 0.576]], "relaxed_in": "r²SCAN+U (U = 2.4 eV on Ni)", "starting_structure": "a measured one from the Crystallography Open Database"}, "values": {"band_gap_eV": 5.66, "gap_type": "indirect, but nearly direct", "valence_top_at": "Γ", "conduction_bottom_at": "zone-boundary point k = (0.5, 0.5, 0)", "least_direct_gap_eV": 5.68, "least_direct_gap_at": "Γ", "sizes_of_the_largest_moments_within_atomic_spheres_μB": {"Ni": 1.72}}, "ground_state": {"method": "r²SCAN+U", "program": "our DFT code", "energy_above_hull_meV_per_atom": 0, "band_gap_eV": 4.39, "magnetic_order_without_4f_moments": "antiferromagnetic"}, "notes_on_the_results": {"notes": ["The remaining notes are on the crystal's structure and ground state.", "Tb's filled 4f level can really lie above the anions' bands, and narrow the gap greatly. Tb₂O₃'s measured optical gap is 3.8 eV (quoted by Gillen et al., arXiv:1208.0503), while in our test HSE06 gave 5.1 with Tb's 4f shell frozen."]}, "run_times": {"this_property": ["Our DFT code, HSE06 single point with band energies (52 atoms, 18 k-points, bands at 6 k-points, spin-polarised): 12 min on 32 vCPUs (AMD EPYC)."]}}